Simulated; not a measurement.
{"formula": "Rb2PbSn2S4", "space_group": "C2/m", "property": "band gap", "method": {"name": "HSE06, without phonons or spin–orbit coupling, but for the values that name the coupling", "program": "dft", "known_error": "In our tests on 150 semiconductors to which it gave 1 to 4 eV, HSE06 missed the measured gap by 0.3 eV on average, and was up to about 1 eV too narrow in ionic ones."}, "notes": ["HSE06's band edges were sought on its k-mesh, at points where the ground state's bands lie at or near their edges, and where its own levels pointed to a narrower gap. So a place that symmetry doesn't fix is usually taken from those bands, and is only rough.", "The change that spin–orbit coupling makes to the gap is from HSE06 made self-consistent with it.", "In our tests on 16 gaps under 4 eV, HSE06 with the coupling was 0.2 eV narrower than measured on average, and it can be 1 eV narrower in an ionic crystal.", "Coordinates of k are in the reciprocal axes of the conventional cell."], "values": {"band_gap_eV": 1.32, "gap_type": "indirect", "valence_top_at": "near k = (0.08, 0.12, 0.39)", "conduction_bottom_at": "near k = (0.5, 0, −0.07)", "least_direct_gap_eV": 1.4, "least_direct_gap_at": "near k = (0, 0.12, 0.47)", "band_gap_with_spin_orbit_eV": 1.24, "least_direct_gap_with_spin_orbit_eV": 1.3}, "structure": {"cell": {"a": 17.424, "b": 4.057, "c": 8.5, "beta": 118.74}, "sites": [["Rb", "4i", 0.1126, 0, 0.5299], ["Pb", "2a", 0, 0, 0], ["Sn", "4i", 0.3027, 0, 0.943], ["S", "4i", 0.1891, 0, 0.2497], ["S", "4i", 0.4543, 0, 0.205]], "relaxed_in": "r²SCAN+rVV10", "starting_structure": "a calculated one from the Alexandria database"}, "ground_state": {"method": "r²SCAN+rVV10", "program": "dft", "energy_above_hull_meV_per_atom": 44, "band_gap_eV": 1.04, "band_gap_with_spin_orbit_eV": 0.97, "magnetic_order": "none"}, "run_times": {"this_property": ["HSE06 single point with band energies, 2 runs (9 atoms): 9 s (16 k-points, bands at 4 k-points) and 42 s (80 k-points, bands at 6 k-points) on 16 vCPUs (Intel Xeon).", "HSE06+SOC single point with band energies (9 atoms, 16 k-points, bands at 4 k-points): 63 s on 16 vCPUs (Intel Xeon).", "Together these used 30 vCPU-minutes."]}}